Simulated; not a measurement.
{"fragment": "WOI2", "formula": "WOI2", "face": "W(110)", "about": "Part of a network of reactions for the thermal atomic layer deposition of W on itself. The slab was cut from the crystal at rev-vdW-DF2's lattice (a = 3.172 Å), and is 6.7 Å thick, with its lowest 50% of atoms held. In rev-vdW-DF2's tests of this slab with Cl, CO and an adatom, a finer k-mesh than the energies' moved an energy of adsorption by up to 0.04 eV (2.1%), a wider cell (where the site was the same) by 0.010 eV (0.5%), and more held layers by 0.02 eV (0.8%), where the percentages are of those energies' mean size.", "method": "Plane-wave PAW DFT. rev-vdW-DF2 made the structures and vibrations, from starts that learned potentials proposed, and r²SCAN+rVV10, optB88-vdW and RPBE are single points on those structures. optB88-vdW is close kin to rev-vdW-DF2, so their agreement shows little, and RPBE has no dispersion, so it binds large fragments too weakly. A star marks what is adsorbed. Each fragment is alone in its cell on a clean face, where a film that grows is crowded and rough. Energies are electronic, with no zero-point energy unless they say so. The slab is W64, with its lowest 32 atoms held, in a cell of 1.14 nm² by 25 Å, with a dipole correction. Its k-mesh is 3×3 for structures and 3×3 for energies, which are extrapolated from a Gaussian smearing of 0.2 eV. Each energy had a search for lower electronic states. rev-vdW-DF2's also tested for a magnet, and the other methods have spin only where it found one. Free molecules and solids were relaxed in rev-vdW-DF2 too, in cells and meshes of their own, and each method has one cutoff for them and the slab. Atoms count as bonded within 1.22 times the sum of their covalent radii plus 0.1 Å, and hollows of different stacking aren't told apart. Wavenumbers are with the slab held still, so by the reduced mass the stretch of a bond to one of its atoms is too low, by up to about half where that atom is much the lighter.", "search": "The learned potential PET-MAD relaxed 112 starts, which were made by docking it at random sites. It then tried 64 changes to the lowest. Another learned potential relaxed 144 more starts. DFT relaxed 6 of the proposed structures.", "known_errors": ["Against 9 binding energies of H, O and small molecules on Ru, Rh and Ir, derived from measurements, the mean absolute error was 0.33 eV (29% of the mean size) in rev-vdW-DF2, 0.49 (43%) in r²SCAN+rVV10, 0.33 (29%) in optB88-vdW and 0.29 (25%) in RPBE. In rev-vdW-DF2, all of them were too strong. RPBE's error is mostly that of NH₃ and two alkanes, which it binds too weakly or not at all. In rev-vdW-DF2, 7 differences between them of over 0.2 eV (0.61 on average) were 25% off, and 100% had the right sign. So rev-vdW-DF2 missed our pass mark (0.2 eV and 25%, with differences under 50% off and 85% right in sign). Trends between faces are barely tested. No measured case had a halogen, a precursor or a large ligand, or was on Mo or a compound.", "In all 26 whole reactions that were checked against tabulated enthalpies (of metal halides, carbonyls and RuO₄), all four methods put the way from the gaseous precursor to the film too far uphill, by a mean 1.6 to 1.9 eV a molecule (47% to 57% of the mean size). Their spread doesn't show this error, and how it's shared among the steps is unknown.", "A random 75 early fragments were searched again, about three times as hard and from another seed. In rev-vdW-DF2 that found a state over 0.1 eV lower (3% of a mean formation energy) in 6 of them, by at most 0.8 eV. The larger ones among them had had about 50 to 65 starts on PET-MAD, where later ones have 112."], "first_starts_that_became_something_else_on_PET-MAD": {"WOI* + I*": 89, "WO* + 2 I*": 4, "W* + 2 I* + O*": 1, "WI* + I* + O*": 1}, "adsorption_energy_eV": {"reaction": "WOI2(g) → WOI2*", "unpaired_electrons_in_the_gas": 2, "rev-vdW-DF2": -6.17, "r²SCAN+rVV10": -6.45, "optB88-vdW": -6.01, "RPBE": -4.33, "range": "2.12 eV, 37% of their mean size (0.44 eV without RPBE)", "signs": "agree"}, "formation_energy_eV": {"reaction": "W(solid) + 2 HI(g) + H2O(g) → WOI2* + 2 H2(g)", "rev-vdW-DF2": -4.66, "r²SCAN+rVV10": -4.98, "optB88-vdW": -4.82, "RPBE": -3.32, "range": "1.66 eV, 37% of their mean size (0.32 eV without RPBE)", "signs": "agree"}, "desorption": {"about": "Whole, by detailed balance with an ideal gas, assuming that every collision sticks with no barrier, on 15 sites a nm². It may react sooner. The adsorbate's atoms vibrate harmonically on a rigid slab, with imaginary modes and those under 50 cm⁻¹ raised to that, which understates the entropy of what is loosely bound.", "°C": [200, 300, 400], "rev-vdW-DF2_zero_point_change_on_adsorbing_eV": 0.02, "free_energy_of_adsorption_at_10_Pa_eV": {"rev-vdW-DF2": [-4.64, -4.34, -4.04], "r²SCAN+rVV10": [-4.93, -4.62, -4.32], "optB88-vdW": [-4.48, -4.18, -3.88], "RPBE": [-2.81, -2.51, -2.2]}, "log10_rate_constant_per_s": {"rev-vdW-DF2": [-45.9, -34.6, -26.7], "r²SCAN+rVV10": [-48.9, -37.1, -28.8], "optB88-vdW": [-44.2, -33.2, -25.5], "RPBE": [-26.3, -18.5, -13.0], "range": [22.6, 18.6, 15.8], "range_without_RPBE": [4.7, 3.9, 3.3]}}, "in_rev-vdW-DF2": {"bonded": "W to 4 W; I to 2 W; I to 3 W; O to 1 W", "bonds_to_the_slab_Å": {"W1–W(s)": [2.54, 2.62, 2.85, 3.0], "I2–W(s)": [2.92, 3.39], "I3–W(s)": [2.89, 2.9, 2.97], "O4–W(s)": [2.03]}, "own_bonds_Å": {"W1–I2": 2.91, "W1–I3": 3.36, "W1–O4": 1.84}, "bader_charge_e": -1.11, "bader_charges_e": {"W1": 0.64, "I2": -0.38, "I3": -0.36, "O4": -1.0}, "work_function_eV": {"clean": 5.02, "with_it": 4.57}, "d_band_centre_of_the_bonded_atoms_when_clean_eV": 0.0, "largest_move_of_a_slab_atom_Å": 0.24, "wavenumbers_cm-1": "22 43 57 73 78 87 110 122 166 213 403 689", "poses_and_their_eV_above_it_on_the_structures_mesh": [["W to 4 W; I to 2 W; I to 3 W; O to 1 W", 0.0], ["W to 3 W; I to 3 W; I to 2 W; O to 1 W", 0.13], ["W to 3 W; I to 3 W; I to 2 W; O to 2 W", 0.58]], "structure_Å": "W1 0.00 0.00 1.99; I2 -2.71 -0.70 2.79; I3 -1.33 3.06 2.40; O4 1.52 -1.00 2.23; W(s) 1.88 -1.23 0.24; W(s) 0.98 1.40 0.01; W(s) -0.91 -1.26 -0.02; W(s) -1.78 1.37 0.00; W(s) -3.65 -1.21 0.07; W(s) 0.05 3.97 0.03; W(s) -2.76 3.97 0.05"}, "doubts": ["Some of these results are doubtful; see the notes after them."], "notes_on_the_results": {"doubts": ["In DFT 3 of its 6 starts didn't stay whole, and the lowest of those became WOI* + I*, so this minimum may be a high and short-lived one, whose energy is no guide to how strongly the face binds it."]}, "run_times": ["a search for a fragment's poses with the learned potential PET-MAD (68 atoms): 323 s on 16 vCPUs (AMD EPYC).", "relaxations with a learned potential, and not DFT (68 atoms): 13 s on one shared H100.", "rev-vdW-DF2 relaxation of a slab, 7 runs (64 to 68 atoms): 78 to 638 s each on 16 vCPUs (AMD EPYC, Intel Xeon).", "rev-vdW-DF2 single point on a slab, with a search for lower electronic states, 3 runs (64 to 68 atoms): 122 to 486 s each on 16 vCPUs (AMD EPYC, Intel Xeon).", "r²SCAN+rVV10 single point on a slab, with a search for lower electronic states, 2 runs (64 to 68 atoms): 151 to 179 s each on 16 vCPUs (AMD EPYC).", "optB88-vdW single point on a slab, with a search for lower electronic states, 2 runs (64 to 68 atoms): 45 to 67 s each on 16 vCPUs (AMD EPYC, Intel Xeon).", "RPBE single point on a slab, with a search for lower electronic states, 2 runs (64 to 68 atoms): 29 to 70 s each on 16 vCPUs (AMD EPYC).", "rev-vdW-DF2 force constants of an adsorbate by finite differences in the DFT code (68 atoms): 791 s on 16 vCPUs (AMD EPYC)."]}